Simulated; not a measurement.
{"formula": "IrSnP", "space_group": "P2_1/c", "property": "relaxed structure and formation energy", "method": {"name": "r²SCAN", "program": "our DFT code", "known_error": "On compounds other than oxides and halides in our tests, it missed measured formation enthalpies by 0.06 eV per atom and volumes by 1.6% on average. Its competing phases and elements may have used any of our builds. Put on one zero, their energies agreed within 0.13 meV per atom in nine of ten, but about one magnetic run in fifty ended in another state."}, "notes": ["A learned potential took the relaxation's first steps, and DFT finished it. No distortion of lower symmetry was looked for, except any that an order of spins or orbitals brings, so the crystal may be unstable against one.", "The values with spin–orbit coupling rest on a further run, with no atom moved. All the others leave it out. In our tests on six compounds, our DFT code and VASP differed by 0.01 eV per atom on average in the coupling's effect on the formation energy.", "The hull is built from a list of measured and predicted phases of these elements, in the same method. Most of those were relaxed by a learned potential and then loosely by DFT, which in a few left the potential's cell as it was.", "In our tests the cohesive energies of 22 transition metals missed by 0.4 eV per atom on average, and a compound carries its elements' errors in proportion.", "The states at the Fermi level are averaged over about 0.1 eV.", "The formation energy is relative to fcc Ir, grey Sn and black P (measured enthalpies usually start from red P or else from white P, which lies higher).", "Our list of phases has no other structure of this formula, so none was compared.", "r²SCAN puts grey tin, the reference for Sn, about 0.1 eV per atom too far below white tin, the metal (against the real difference in Mehl et al., arXiv:2010.07168). So a metal's formation energy can be about 0.1 eV too high for each Sn atom, as our fit to measured intermetallics also finds, with a wide scatter. That changes its energy above the hull only where elemental Sn is a competing phase."], "structure": {"cell": {"a": 6.252, "b": 6.162, "c": 6.329, "beta": 110.45}, "sites": [["Ir", "4e", 0.1956, 0.0274, 0.194], ["Sn", "4e", 0.3509, 0.6254, 0.1278], ["P", "4e", 0.1472, 0.1371, 0.8318]], "relaxed_in": "r²SCAN", "before_relaxation": {"source": "a calculated one from the Alexandria database", "space_group": "P2_1/c", "cell": {"a": 6.29, "b": 6.212, "c": 6.373, "beta": 110.56}, "sites": [["Ir", "4e", 0.1949, 0.0281, 0.1941], ["Sn", "4e", 0.3506, 0.6265, 0.1281], ["P", "4e", 0.1482, 0.1369, 0.8321]]}}, "values": {"formation_energy_eV_per_atom": -0.48, "energy_above_hull_meV_per_atom": 83, "cohesive_energy_eV_per_atom": 5.07, "band_gap_eV": 0.0, "states_at_fermi_level_per_eV_per_atom": 0.29, "unenhanced_sommerfeld_coefficient_mJ_per_K2_per_mol_of_atoms": 0.69, "density_g_per_cm3": 9.94, "volume_Å3_per_atom": 19.04, "magnetic_order": "none", "formation_energy_with_spin_orbit_eV_per_atom": -0.469, "band_gap_with_spin_orbit_eV": 0.0, "states_at_fermi_level_with_spin_orbit_per_eV_per_atom": 0.31, "dimensions_of_bonding": 3, "is_polar": false, "nearest_neighbours_Å": {"Ir–P": 2.3, "Sn–P": 2.66}, "neighbours": {"Ir": "3 P (1 at 2.30, 1 at 2.31 and 1 at 2.32 Å), 3 Sn (1 at 2.73, 1 at 2.74 and 1 at 2.75 Å) and 1 Ir at 2.82 Å", "Sn": "1 P at 2.66 Å, 3 Ir (1 at 2.73, 1 at 2.74 and 1 at 2.75 Å) and 1 Sn at 3.25 Å", "P": "3 Ir (1 at 2.30, 1 at 2.31 and 1 at 2.32 Å) and 1 Sn at 2.66 Å"}, "lowest_mixture_of_other_formulas": [{"formula": "IrP2", "space_group": "P2_1/c", "share_of_atoms": 0.5, "formation_energy_eV_per_atom": -0.829, "structure_is_from": "the Materials Project"}, {"formula": "IrSn2", "space_group": "Fm-3m", "share_of_atoms": 0.5, "formation_energy_eV_per_atom": -0.298, "structure_is_from": "the Materials Project"}], "energy_above_that_mixture_meV_per_atom": 83}, "notes_on_the_results": {"notes": ["Through its 3 P, Ir shares an edge with 1 Ir, and corners with 4 Ir (Ir–P–Ir 127 to 131°). That count leaves out Sn.", "No lower state came from starting with parallel spins.", "Its electrons could fill whole bands, but these overlap the next by at least 1.03 eV."]}, "run_times": {"relaxation_and_ground_state": ["The learned potential PET-MAD, first guess at the structure, which DFT may not use (12 atoms): 11 s on 4 vCPUs (Intel Xeon).", "Our DFT code, r²SCAN single point, 2 runs (12 atoms): 8 s (150 k-points, light settings) and 20 s (40 k-points, spin-polarised) on 4 vCPUs (AMD EPYC).", "Our DFT code, r²SCAN single point, 3 runs (12 atoms): from 7 s (150 k-points, spin-polarised, light settings) to 13 s (392 k-points) on 16 vCPUs (AMD EPYC), summing to 29 s.", "Our DFT code, r²SCAN relaxation, 2 runs (12 atoms): 15 s (150 k-points, 6 steps) and 23 s (392 k-points, 5 steps) on 16 vCPUs.", "Our DFT code, r²SCAN single point with band energies (12 atoms, 192 k-points, bands at 311 k-points): 13 s on 16 vCPUs (AMD EPYC).", "Our DFT code, r²SCAN single point with density of states (12 atoms, 80 k-points, 640-point k-mesh for the density of states): 8 s on 16 vCPUs (AMD EPYC).", "Our DFT code, r²SCAN+SOC single point with density of states (12 atoms, 80 k-points, 640-point k-mesh for the density of states): 40 s on 16 vCPUs (AMD EPYC).", "Together these used 37 vCPU-minutes."]}}